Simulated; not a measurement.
{"material": "amorphous SiO₂/largely crystalline HfO₂ with an oxide layer of 75% Al and 25% Ga", "family": "dipole layers between amorphous silica and largely crystalline hafnia", "design": {"dopant": "Ga", "codopant": "Al", "share": 75}, "added_cations_1e14_per_cm2": {"Al": 5.44, "Ga": 1.81}, "method": "Learned potentials made this structure. NEP89 quenched the two films, and PET-MAD relaxed them, and then, with every mass set to 25 u, melted the middle of the stack at 5000 K, held it at 3200 K for 4.5 ps, cooled it to 1400 K in 9 ps and then to 100 K, and relaxed it. r²SCAN at 500 eV (PAW, Γ point, dipole correction) then relaxed it for up to 12 steps, towards 0.12 eV/Å. Atoms tagged 0 stayed where the potentials put them, and those tagged 2 moved as one body. The undoped stacks' and crystalline oxides' values were calculated beforehand in the DFT code, with the same PAW files. A threshold shift is the vacuum step of a blank, which is the same stack with a layer of HfO₂, less this stack's.", "check_against_measurements": "This method missed its check: for six elements, differences between mean shifts were 0.32 V off, where 0.25 was allowed and predicting no change gives 0.44. That supports a large change's direction, and not its size. The other quantities are unchecked. Measured with Al alone, in other stacks: +40 mV for each 10¹⁴/cm² (Suarez-Segovia et al., IEEE Electron Device Letters), and +0.12 V for 0.56 nm of its oxide (Zheng et al., IEEE Transactions on Electron Devices, 2022). No measured shift was compared for Ga.", "limits": "There is no silicon channel, gate metal or fixed charge, and the layer was put at the interface by hand. The potentials have no explicit long-range electrostatics. PET-MAD's energies favour large dipoles more than r²SCAN's do, so it probably exaggerates differences between layers. The slab's free faces can set its gap. The melt's height is fixed by an assumed volume for each oxide, which the added thickness mostly repeats.", "note": "This is one small glass. Its step scatters from glass to glass by 0.6 to 1.2 V, depending on the layer, so only the mean of many is a prediction. A state's shares are as the DFT code divides it among the atoms, and another division would give other shares.", "zero_of_the_shifts": "The blank only adds HfO₂ to HfO₂, which should shift nothing, yet its vacuum step lies 0.26 ± 0.05 V from that of the stack with no layer, for an unknown cause. So the zero of these shifts is unsure by about that much, and those from the blank were mostly more negative than the measured ones.", "threshold_shift_of_all_cells_V": {"mean": 0.193, "standard_error": 0.076, "cells": 128, "mean_from_the_stack_with_no_layer": 0.458}, "r2SCAN": {"vacuum_step_hafnia_less_silica_eV": -2.665, "slab_gap_eV": 3.176, "highest_filled_state_shares": {"O": 0.94, "Si": 0.01, "Hf": 0.01, "Al": 0.04, "Ga": 0.0}, "lowest_empty_state_shares": {"O": 0.4, "Si": 0.0, "Hf": 0.6, "Al": 0.0, "Ga": 0.0}, "threshold_shift_V": 1.106, "largest_force_left_eV_per_angstrom": 0.074, "dopants": {"Al": {"effective_coordination_number": 3.86, "oxygen_bond_angstrom": 1.781, "share_of_its_oxygens_on_Si": 0.24, "share_of_its_oxygens_on_Hf": 0.62}, "Ga": {"effective_coordination_number": 3.78, "oxygen_bond_angstrom": 1.842, "share_of_its_oxygens_on_Si": 0.12, "share_of_its_oxygens_on_Hf": 0.5}}, "Si_O_Si_bridges": 45, "oxygens_on_one_Si": 6, "O_O_bonds": 0}, "structure_from_the_learned_potentials": {"cell_angstrom": [10.5, 10.5, 29.0], "elements": "O O Si O O O O Si Si O O Si O O O Si O O Si Si Si O O Si O O O Si O O Si Si O O O O O Si Si O O O Si Si O O Si O O Si O O O O O O O O O Si O Si Si O O O O Si Si O O Si O Hf O Hf O Hf Hf O O Hf Hf O O O O Hf O O O O O O O Hf O Hf O Hf O Hf O O Hf O O Hf O O O Hf O Hf O O O O O Hf O O O Hf O O O O Hf Hf O Hf Hf Hf O O O Hf O O O O O Hf O O Al O O Al O Ga O O O O Al O Al Al Al Ga O O", "tags": "01110100010100111001001000001100110001001010111011101010000110101111011111221112112122221122211211111212211122222222111112111212122112122221122211111111111111111111", "positions_angstrom": [[2.293, 9.936, 7.411], [4.856, 9.333, 10.938], [8.724, 9.875, 11.72], [3.267, 5.062, 11.276], [10.026, 10.475, 7.617], [9.809, 6.286, 12.451], [7.614, 9.796, 6.308], [3.198, 8.731, 6.817], [0.568, 2.601, 8.884], [3.146, 6.778, 16.044], [9.346, 1.275, 5.52], [4.807, 8.653, 12.454], [1.461, 1.271, 8.892], [9.196, 4.045, 5.651], [6.887, 3.491, 15.12], [6.759, 6.048, 9.932], [7.41, 5.13, 13.024], [6.15, 9.936, 8.463], [1.002, 10.329, 8.311], [6.417, 4.778, 14.238], [3.392, 6.002, 7.693], [3.493, 7.612, 7.97], [9.315, 3.684, 11.998], [0.441, 7.893, 6.017], [5.853, 1.203, 6.502], [0.282, 7.858, 7.658], [1.754, 5.787, 7.76], [6.083, 5.442, 6.959], [8.21, 5.665, 10.534], [7.181, 2.511, 11.103], [0.398, 6.431, 8.469], [9.341, 2.633, 6.44], [5.952, 4.667, 10.356], [4.238, 2.839, 10.488], [2.081, 8.043, 5.745], [0.166, 2.857, 7.342], [4.703, 9.292, 6.335], [3.209, 4.042, 10.016], [6.062, 10.117, 6.847], [10.09, 9.16, 5.436], [4.906, 4.695, 13.508], [6.029, 2.026, 8.962], [3.992, 5.716, 12.582], [9.2, 10.286, 6.211], [1.148, 9.359, 9.58], [1.658, 3.636, 9.615], [0.578, 8.274, 10.597], [9.614, 5.577, 7.873], [9.195, 0.938, 11.846], [5.866, 3.022, 10.263], [9.696, 2.474, 9.764], [6.267, 6.156, 8.402], [6.606, 7.654, 10.191], [4.55, 5.86, 6.492], [7.879, 0.678, 14.942], [10.116, 6.56, 5.505], [7.469, 5.895, 6.186], [5.995, 3.833, 6.963], [8.076, 2.392, 7.42], [6.208, 9.231, 10.008], [4.923, 7.014, 12.222], [9.087, 5.544, 6.296], [8.828, 2.387, 11.157], [3.85, 4.76, 8.663], [1.587, 8.152, 11.798], [2.73, 6.314, 13.401], [9.597, 8.819, 10.882], [2.141, 7.832, 13.283], [6.465, 2.39, 7.445], [7.362, 10.004, 10.86], [0.481, 6.752, 10.002], [8.715, 5.207, 12.039], [6.175, 4.665, 19.859], [7.928, 0.845, 19.409], [4.548, 0.58, 21.555], [8.04, 1.842, 23.134], [2.886, 7.21, 19.345], [9.918, 3.518, 18.112], [2.708, 3.564, 17.846], [6.286, 2.993, 23.563], [4.637, 9.94, 17.878], [6.337, 8.676, 18.173], [9.786, 4.428, 22.032], [8.008, 4.461, 18.089], [4.547, 5.83, 21.549], [9.793, 0.552, 23.508], [1.036, 0.585, 21.55], [4.542, 7.09, 23.131], [3.432, 8.849, 13.336], [9.793, 9.922, 19.9], [9.795, 8.243, 23.561], [8.043, 8.558, 21.748], [4.544, 8.557, 21.742], [9.867, 4.778, 19.877], [7.978, 7.296, 17.672], [4.54, 1.842, 23.134], [6.26, 2.007, 19.788], [4.576, 6.059, 19.45], [9.536, 2.767, 16.381], [6.201, 3.354, 18.252], [2.727, 10.412, 19.82], [1.037, 1.843, 23.133], [6.225, 9.926, 19.914], [1.037, 3.309, 21.741], [1.039, 7.093, 23.128], [4.335, 2.132, 18.105], [0.234, 0.588, 14.665], [2.91, 8.203, 17.322], [6.296, 0.552, 23.506], [4.54, 3.304, 21.739], [2.789, 5.8, 23.493], [9.792, 9.68, 22.034], [8.035, 5.836, 21.551], [2.788, 4.423, 22.029], [8.037, 3.308, 21.743], [1.031, 5.833, 21.548], [5.164, 0.952, 15.472], [2.97, 4.6, 19.741], [6.357, 7.209, 19.683], [9.74, 8.774, 17.97], [1.018, 7.72, 17.782], [2.79, 8.24, 23.559], [4.596, 4.724, 17.555], [4.619, 0.664, 19.512], [6.488, 8.724, 16.061], [6.29, 5.8, 23.507], [9.546, 1.988, 19.402], [6.29, 8.242, 23.564], [1.026, 6.219, 19.337], [6.295, 9.675, 22.037], [8.048, 0.585, 21.552], [0.844, 0.734, 19.479], [8.075, 6.034, 19.404], [6.288, 4.427, 22.034], [4.876, 7.26, 17.709], [9.787, 2.994, 23.561], [2.79, 0.551, 23.501], [8.041, 7.09, 23.135], [2.789, 2.992, 23.559], [8.732, 6.64, 14.831], [1.363, 2.522, 18.801], [1.042, 8.56, 21.737], [9.786, 5.801, 23.503], [2.793, 9.676, 22.034], [6.011, 9.286, 13.309], [2.511, 2.013, 16.429], [3.918, 0.775, 16.581], [9.236, 8.903, 15.996], [0.463, 10.47, 17.659], [4.718, 6.116, 16.324], [2.713, 9.937, 16.281], [1.263, 0.634, 16.05], [0.877, 8.002, 14.252], [7.982, 9.879, 18.098], [6.15, 5.98, 15.374], [9.754, 7.244, 19.478], [9.792, 7.419, 13.748], [7.33, 1.906, 17.517], [7.936, 2.239, 15.808], [9.315, 10.161, 14.725], [7.849, 7.583, 15.883], [6.239, 10.178, 14.861], [8.95, 9.193, 13.245], [1.066, 4.85, 17.773]]}, "structure_after_r2SCAN": {"cell_angstrom": [10.5, 10.5, 29.0], "elements": "O O Si O O O O Si Si O O Si O O O Si O O Si Si Si O O Si O O O Si O O Si Si O O O O O Si Si O O O Si Si O O Si O O Si O O O O O O O O O Si O Si Si O O O O Si Si O O Si O Hf O Hf O Hf Hf O O Hf Hf O O O O Hf O O O O O O O Hf O Hf O Hf O Hf O O Hf O O Hf O O O Hf O Hf O O O O O Hf O O O Hf O O O O Hf Hf O Hf Hf Hf O O O Hf O O O O O Hf O O Al O O Al O Ga O O O O Al O Al Al Al Ga O O", "tags": "01110100010100111001001000001100110001001010111011101010000110101111011111221112112122221122211211111212211122222222111112111212122112122221122211111111111111111111", "positions_angstrom": [[2.293, 9.936, 7.411], [4.659, 9.472, 10.829], [8.581, 10.008, 11.626], [3.158, 5.183, 11.24], [10.026, 10.475, 7.617], [9.595, 6.444, 12.634], [7.614, 9.796, 6.308], [3.198, 8.731, 6.817], [0.568, 2.601, 8.884], [2.758, 7.678, 15.769], [9.346, 1.275, 5.52], [4.523, 8.908, 12.383], [1.461, 1.271, 8.892], [9.196, 4.045, 5.651], [6.386, 4.123, 15.431], [6.664, 6.113, 9.952], [7.228, 5.282, 13.15], [6.15, 9.936, 8.463], [1.002, 10.329, 8.311], [6.091, 5.275, 14.284], [3.392, 6.002, 7.693], [3.493, 7.612, 7.97], [9.162, 3.823, 12.074], [0.441, 7.893, 6.017], [5.853, 1.203, 6.502], [0.282, 7.858, 7.658], [1.754, 5.787, 7.76], [6.083, 5.442, 6.959], [8.093, 5.804, 10.64], [7.137, 2.606, 11.088], [0.398, 6.431, 8.469], [9.341, 2.633, 6.44], [5.888, 4.716, 10.361], [4.205, 2.899, 10.513], [2.081, 8.043, 5.745], [0.166, 2.857, 7.342], [4.703, 9.292, 6.335], [3.172, 4.09, 10.02], [6.062, 10.117, 6.847], [10.09, 9.16, 5.436], [4.658, 4.992, 13.525], [6.029, 2.026, 8.962], [3.738, 5.945, 12.549], [9.2, 10.286, 6.211], [1.084, 9.368, 9.585], [1.647, 3.648, 9.61], [0.433, 8.314, 10.58], [9.614, 5.577, 7.873], [9.096, 1.05, 11.78], [5.822, 3.07, 10.235], [9.7, 2.603, 9.798], [6.267, 6.156, 8.402], [6.406, 7.702, 10.215], [4.55, 5.86, 6.492], [7.446, 1.26, 14.715], [10.116, 6.56, 5.505], [7.469, 5.895, 6.186], [5.995, 3.833, 6.963], [8.076, 2.392, 7.42], [6.062, 9.284, 9.99], [4.656, 7.261, 12.227], [9.087, 5.544, 6.296], [8.778, 2.535, 11.151], [3.85, 4.76, 8.663], [1.393, 8.2, 11.811], [2.488, 6.493, 13.426], [9.462, 8.906, 10.862], [1.893, 8.027, 13.331], [6.465, 2.39, 7.445], [7.196, 10.087, 10.834], [0.36, 6.784, 10.002], [8.55, 5.347, 12.152], [5.686, 5.426, 19.549], [7.452, 1.606, 19.178], [4.05, 1.41, 21.318], [7.542, 2.672, 22.897], [2.424, 8.003, 19.125], [9.476, 4.267, 17.881], [2.225, 4.342, 17.518], [5.788, 3.823, 23.326], [4.155, 10.673, 17.663], [5.862, 9.41, 17.994], [9.288, 5.257, 21.795], [7.575, 5.168, 17.866], [4.049, 6.66, 21.312], [9.295, 1.381, 23.271], [0.539, 1.415, 21.314], [4.044, 7.919, 22.894], [3.158, 9.089, 13.284], [9.317, 10.711, 19.689], [9.298, 9.072, 23.324], [7.545, 9.388, 21.511], [4.047, 9.386, 21.506], [9.399, 5.548, 19.642], [7.46, 7.994, 17.512], [4.043, 2.672, 22.897], [5.763, 2.807, 19.486], [4.094, 6.807, 19.212], [9.143, 3.349, 16.201], [5.779, 4.106, 17.868], [2.245, 11.204, 19.592], [0.54, 2.672, 22.896], [5.732, 10.729, 19.693], [0.539, 4.139, 21.504], [0.541, 7.923, 22.891], [3.849, 2.858, 17.762], [-0.23, 1.151, 14.422], [2.468, 9.025, 17.125], [5.799, 1.382, 23.269], [4.042, 4.134, 21.502], [2.292, 6.63, 23.256], [9.295, 10.509, 21.798], [7.538, 6.665, 21.314], [2.291, 5.253, 21.792], [7.54, 4.138, 21.506], [0.534, 6.663, 21.311], [4.69, 1.567, 15.179], [2.455, 5.402, 19.496], [5.864, 7.983, 19.519], [9.278, 9.508, 17.775], [0.575, 8.494, 17.576], [2.292, 9.07, 23.322], [4.088, 5.478, 17.261], [4.144, 1.458, 19.251], [6.031, 9.368, 15.895], [5.793, 6.63, 23.27], [9.084, 2.766, 19.189], [5.792, 9.072, 23.328], [0.573, 6.99, 19.085], [5.798, 10.505, 21.8], [7.55, 1.414, 21.315], [0.361, 1.521, 19.238], [7.586, 6.772, 19.173], [5.791, 5.257, 21.796], [4.411, 7.991, 17.511], [9.29, 3.824, 23.324], [2.292, 1.38, 23.264], [7.544, 7.92, 22.898], [2.291, 3.821, 23.322], [8.375, 7.106, 14.916], [0.926, 3.284, 18.533], [0.544, 9.389, 21.5], [9.289, 6.631, 23.266], [2.295, 10.505, 21.797], [5.68, 9.659, 13.219], [2.002, 2.839, 16.104], [3.435, 1.571, 16.307], [8.76, 9.525, 15.825], [-0.052, 11.241, 17.438], [4.276, 6.908, 16.082], [2.204, 10.763, 16.113], [0.733, 1.446, 15.829], [0.598, 8.292, 14.235], [7.515, 10.576, 17.927], [5.755, 6.646, 15.198], [9.28, 7.999, 19.259], [9.503, 7.723, 13.794], [6.909, 2.518, 17.349], [7.55, 2.764, 15.686], [8.876, 10.691, 14.489], [7.382, 8.193, 15.716], [5.77, 10.765, 14.645], [8.67, 9.441, 13.193], [0.589, 5.616, 17.502]]}, "run_times": ["melt and quench of 2 cells with the learned potential PET-MAD, 64 runs (164 atoms): 2,020 to 6,448 s each on 4 vCPUs (AMD EPYC, Intel Xeon).", "r²SCAN relaxation, 128 runs (164 atoms): 102 to 666 s each on 16 vCPUs (AMD EPYC, Intel Xeon).", "HSE06 single point, 4 runs (164 atoms): 408 to 1,128 s each on 16 vCPUs (AMD EPYC, Intel Xeon)."]}